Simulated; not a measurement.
{"formula": "Sc2GaAl", "space_group": "Pmma", "property": "electric field gradients and quadrupole couplings", "method": {"name": "r²SCAN", "program": "dft", "known_error": "In our tests on 74 crystals, 83 quadrupole couplings of various elements lay typically 10% from the measured ones, and within 25% four times in five, though small ones can be far off."}, "notes": ["The gradients are for atoms at rest. Vzz is the tensor's principal value of largest size. A coupling is the size of eQVzz/h, for the isotope's tabulated quadrupole moment Q (Stone, IAEA, INDC(NDS)-0833, 2021). A site's number counts its element's sites in the structure's order."], "caution": "Some of these results are doubtful; see the notes after them.", "values": {"sites": {"Sc1": {"Vzz_1e21_V_per_m2": 0.21, "asymmetry": 0.55, "isotope": "45Sc", "quadrupole_coupling_size_MHz": 1.14, "highest_NQR_line_MHz": 0.236}, "Sc2": {"Vzz_1e21_V_per_m2": -0.18, "asymmetry": 0.23, "isotope": "45Sc", "quadrupole_coupling_size_MHz": 0.965, "highest_NQR_line_MHz": 0.206}, "Ga": {"Vzz_1e21_V_per_m2": -0.49, "asymmetry": 0.62, "isotope": "69Ga", "quadrupole_coupling_size_MHz": 2.02, "highest_NQR_line_MHz": 1.07}, "Al": {"Vzz_1e21_V_per_m2": 0.12, "asymmetry": 0.29, "Vzz_axis": "along c", "isotope": "27Al", "quadrupole_coupling_size_MHz": 0.42, "highest_NQR_line_MHz": 0.124}}}, "structure": {"cell": {"a": 4.739, "b": 3.368, "c": 9.478}, "sites": [["Sc", "2e", 0.25, 0, 0.122], ["Sc", "2e", 0.25, 0, 0.6297], ["Ga", "2f", 0.25, 0.5, 0.8732], ["Al", "2f", 0.25, 0.5, 0.3793]], "relaxed_in": "r²SCAN", "starting_structure": "a calculated one from the Alexandria database"}, "ground_state": {"method": "r²SCAN", "program": "dft", "energy_above_hull_meV_per_atom": 54, "magnetic_order": "none"}, "notes_on_the_results": {"notes": ["At Al, a coarser mesh of k-points changes the gradient by 7%.", "By Löwdin's projections, Al's p orbital along the axis of Vzz holds 0.82 electrons, and the two across it 0.83 each on average. These counts move charge from anions to cations, so they compare only between sites with like neighbours, and to about 0.03 electron. In our tests an imbalance of under 0.2 electron followed the gradient poorly.", "At Sc1, Sc2 and Ga, a coarser mesh of k-points may change the gradient by up to a quarter, or by 0.04 × 10²¹ V/m² where it is small."]}, "run_times": {"this_property": ["r²SCAN single point with electric field gradients, 2 runs (8 atoms): 16 s (2,448 k-points) and 17 s (1,200 k-points) on 16 vCPUs (Intel Xeon).", "r²SCAN single point (8 atoms, 576 k-points): 17 s on 4 vCPUs (AMD EPYC).", "Together these used 9.9 vCPU-minutes."]}}